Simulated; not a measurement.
{"formula": "FeAl", "space_group": "Pm-3m", "property": "relaxed structure and ground state", "method": {"name": "PBEsol", "program": "dft", "in_general": "The crystal is relaxed with density functional theory in a plane-wave PAW code, using PBEsol, a GGA functional, with spin. DFT starts from a learned potential's guess (PET-MAD or PET-OMat) where that lies near the starting structure, and from the starting structure too where the guess goes far. A few collinear magnetic orders are tried wherever a moment survives, and the relaxation keeps the starting symmetry unless such an order lowers it. All this is at 0 K, for perfectly ordered crystals, without zero-point energy, spin–orbit coupling, a Hubbard U or long-range dispersion forces."}, "values": {"volume_Å3_per_atom": 11.52, "density_g_per_cm3": 5.97, "formation_energy_eV_per_atom": -0.331, "band_gap_eV": 0.0, "magnetic_order": "ferromagnetic", "net_spin_moment_μB_per_formula_unit": 0.68, "largest_atomic_spin_moment_μB": 0.7}, "structure": {"cell": {"a": 2.845}, "sites": [["Fe", "1a", 0, 0, 0], ["Al", "1b", 0.5, 0.5, 0.5]], "relaxed_in": "PBEsol", "starting_structure": "a measured one from the Crystallography Open Database", "before_relaxation": {"space_group": "Pm-3m", "cell": {"a": 2.91}, "sites": [["Fe", "1a", 0, 0, 0], ["Al", "1b", 0.5, 0.5, 0.5]]}}, "measured": ["Measured at an unlisted temperature: a = 2.910 Å (Makhlouf et al., Journal of Magnetism and Magnetic Materials 135, 257, 1994; COD 1541193). The relaxed volume is 6.5% smaller."], "notes_on_the_results": {"notes": ["Relaxed FeAl: space group Pm-3m, 2 atoms in the primitive cell, 11.52 Å³ per atom, 5.97 g/cm³", "Neighbours: Fe has 8 Al at 2.46 Å and 6 Fe at 2.85 Å. Al has 8 Fe at 2.46 Å and 6 Al at 2.85 Å.", "Formation energy: −0.331 eV per atom, from hcp Fe (space group P6_3/mmc, antiferromagnetic in PBEsol, unlike the real metal; PBEsol puts this form 37 meV per atom lower than bcc Fe) and fcc Al (space group Fm-3m).", "Magnetism: ferromagnetic, with a net moment of 0.68 μB per formula unit (μ₀M = 0.344 T). The moments within atomic spheres, whose radii are about 0.4 of each atom's shortest bond and so grow with it, are Fe 0.70 μB.", "This is the lowest state found from 11 collinear starts. On the structure relaxed from parallel spins, rougher runs with fewer k-points give the states these energies in meV per Fe, by the share of Fe–Fe pairs that are opposed: parallel, 0; 1/6 at 2.85 Å, +6.1; 1/3 at 2.85 Å, +17.0; half at 2.85 Å (0.5 μB on Fe), +22. With each relaxed and with the full k-points, the best other state of short period (2/3 at 2.85 Å) lies 15.4 meV per Fe higher. An order that turns over less often, as with two layers up and two down, or unevenly, as with one spin in four, lies closer to parallel spins, at +5.5 meV per Fe with the full k-points, but isn't counted as the best other state. The list leaves out further states, from +27 up.", "Band gap (PBEsol): none, so it is a metal. The density of states at the Fermi level, averaged over about 0.1 eV, is 1.03 per eV per atom. Its spin polarisation is 75%, in favour of the minority spin."]}, "run_times": {"this_calculation": ["PBEsol single point, 15 runs: from 1 s (2 atoms, 500 k-points, spin-polarised) to 8 s (8 atoms, 864 k-points, spin-polarised, light settings) on 4 vCPUs (AMD EPYC), summing to 52 s.", "PBEsol single point (8 atoms, 3,456 k-points, spin-polarised): 7 s on 16 vCPUs (AMD EPYC).", "PBEsol relaxation, 6 runs (spin-polarised): from 4 s (4 atoms, 784 k-points, 3 steps) to 16 s (8 atoms, 392 k-points, 5 steps) on 4 vCPUs (AMD EPYC), summing to 58 s.", "PBEsol relaxation, 2 runs (4 atoms, spin-polarised): 7 s (4,352 k-points, 4 steps) and 28 s (6,912 k-points, 6 steps) on 16 vCPUs (AMD EPYC).", "PBEsol single point with band energies (2 atoms, 24×24×24 k-mesh, bands at 288 k-points, spin-polarised): 6 s on 4 vCPUs (AMD EPYC).", "Together these used 19 vCPU-minutes."]}}